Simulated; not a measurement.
{"formula": "CuN3", "space_group": "I4_1/amd", "property": "each d shell's own U and V, and the gap and moments with them", "method": {"name": "linear response for U and V in r²SCAN, starting from the crystal as relaxed in r²SCAN", "program": "dft", "settings": {"element": "Cu"}, "run_in": "r²SCAN+U+V", "as_run": ["Linear response in the DFT code, in r²SCAN, gives this crystal no U. Cu has a full d shell, with every orbital at least 93% filled, and a full shell barely responds to a shift of its levels, so that a U from it would mean nothing."], "in_general": "U, the repulsion within a d shell, and V, that with the ligands' p shells, come from their occupations' response to shifted levels, self-consistently in r²SCAN, on the ground state's structure and magnetic order. A U belongs to its functional and orbitals, here the 2+ ions'. Gaps missed measured ones by 0.4 eV on average in chlorides, bromides and chalcogenides, and 1 in oxides. MnF₂'s is over 3 eV too narrow. The DFT code calculates the states, their responses and each U and V. Our own scripts take means, gaps and orbitals' shares from its outputs, and the middle of any V that it gives only as a range."}, "structure": {"origin_choice": 2, "cell": {"a": 8.355, "c": 5.779}, "sites": [["Cu", "8c", 0, 0, 0], ["N", "8d", 0, 0, 0.5], ["N", "16h", 0, 0.0562, 0.6864]], "relaxed_in": "r²SCAN", "starting_structure": "a measured one from the Crystallography Open Database"}, "values": {"mean_U_by_linear_response_in_r²SCAN_in_eV": null, "mean_V_to_the_ligands_by_linear_response_in_r²SCAN_in_eV": null, "band_gap_by_r²SCAN+U+V_in_eV": null, "band_gap_by_r²SCAN+U_with_its_own_U_and_no_V_in_eV": null, "largest_moment_of_an_atom_by_r²SCAN+U+V_in_μB": null}, "notes_on_the_results": {"notes": ["Linear response in the DFT code, in r²SCAN, gives this crystal no U. Cu has a full d shell, with every orbital at least 93% filled, and a full shell barely responds to a shift of its levels, so that a U from it would mean nothing."]}, "run_times": {"this_calculation": ["r²SCAN+U+V ground state (16 atoms, 2×2×2 k-mesh): 2 s on 16 vCPUs (AMD EPYC)."]}}